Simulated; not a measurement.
{"formula": "Rb4CaPu3O8", "space_group": "R-3m", "property": "magnetic ground state among collinear orders", "method": {"name": "r²SCAN", "program": "dft", "known_error": "On compounds of Ce, Yb and the actinides in our tests, it told rightly whether a magnet has a net moment or is an antiferromagnet in 29 of 41, and gave moments to 30 of 43 that have no magnetic order."}, "notes": ["The moments are spins alone, and a site's is that within a sphere whose radius is about 0.4 of its atom's shortest bond.", "A label such as O1 counts that element's sites, in the structure's order.", "The values with spin–orbit coupling rest on a further run, with no atom moved and the spins started along c. All the others leave it out. A small change in an actinide's spin doesn't show that the coupling matters little.", "The polarisation is averaged over about 0.1 eV.", "A partly filled 5f shell has several states in r²SCAN, and a calculation can end in one that is up to 0.1 eV per atom above the lowest, with another gap and another ranking of the magnetic orders.", "The moments on plutonium are the spins alone, without the orbital moment, which opposes the spin and is usually as large or larger. The real moments on plutonium, and their order, may be quite different, or they may vanish.", "r²SCAN can give a metal moments that are too large, or that the real one lacks, and can choose the wrong order."], "caution": "Some of these results are doubtful; see the notes after them.", "values": {"magnetic_order": "ferromagnetic", "kind_of_order_is_decided_in_this_method": false, "net_moment_μB_per_formula_unit": 14.0, "magnetisation_T": 0.57, "site_moments_μB": {"Pu": 4.14, "O1": -0.05, "O2": -0.04}, "spin_polarisation_at_fermi_level_percent": 100, "whole_band_gap_of_the_insulating_spin_eV": 4.3, "with_spin_orbit": {"sizes_of_spin_moments_μB": {"Pu": 3.97}, "net_spin_moment_μB_per_formula_unit": 13.54}, "without_it_on_the_same_k_points": {"sizes_of_spin_moments_μB": {"Pu": 4.14}, "net_spin_moment_μB_per_formula_unit": 14.0}, "list_of_orders": [{"order": "parallel spins", "energy_meV_per_magnetic_atom": 0}, {"order": "spins opposed in none of the Pu–Pu pairs at 3.58 Å and all at 6.81 Å", "energy_meV_per_magnetic_atom": 0.2}, {"order": "spins opposed in 1/3 of the Pu–Pu pairs at 3.58 Å and 1/6 at 6.81 Å", "energy_meV_per_magnetic_atom": 8.7}, {"order": "spins opposed in 1/3 of the Pu–Pu pairs at 3.58 Å and 1/3 at 6.81 Å", "energy_meV_per_magnetic_atom": 8.8}]}, "structure": {"cell": {"a": 7.157, "c": 19.468}, "sites": [["Rb", "3a", 0, 0, 0], ["Rb", "9e", 0.5, 0, 0], ["Ca", "3b", 0, 0, 0.5], ["Pu", "9d", 0.5, 0, 0.5], ["O", "6c", 0, 0, 0.2263], ["O", "18h", 0.1599, 0.8401, 0.1074]], "relaxed_in": "r²SCAN", "starting_structure": "a calculated one from the Alexandria database"}, "ground_state": {"method": "r²SCAN", "program": "dft", "energy_above_hull_meV_per_atom": 0}, "notes_on_the_results": {"notes": ["By their coarse meshes of k-points, the list's energies can be several meV off.", "The magnetic order is undecided, since the lowest states are too close to rank with confidence. One of them has opposed spins and no net moment, and the values are for another.", "This is the lowest state found from nine collinear starts. The list's distances and energies, per Pu, are from rougher runs with fewer k-points, on the structure relaxed from parallel spins. With the full k-points, and relaxed only where that promised a gain, the best other state lies 0.2 meV per Pu higher. The list leaves out further states, from +8.8 up.", "The ground state's Fermi level lies about 0.2 eV above a gap of about 0.3 eV, with 2 electrons between them for every 16 atoms. It is a half-metal, with its gap in the minority spin. r²SCAN puts the filled 5f levels of plutonium too high and the empty ones too low, which can close a gap, and then makes its magnetic order and spin polarisation unreliable. Such salts are usually insulators, so the real crystal may well have a gap."]}}